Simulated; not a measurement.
{"formula": "V2Co21B6", "space_group": "Fm-3m", "property": "relaxed structure and formation energy", "method": {"name": "r²SCAN", "program": "dft", "known_error": "On magnetic metals in our tests, it missed measured formation enthalpies by 0.08 eV per atom and volumes by 2% on average. Its competing phases and elements may have used one too. Put on one zero, their energies agreed within 0.13 meV per atom in nine of ten, but about one magnetic run in fifty ended in another state."}, "notes": ["A learned potential took the relaxation's first steps, and DFT finished it. No distortion of lower symmetry was looked for, except any that an order of spins or orbitals brings, so the crystal may be unstable against one.", "The hull is built from a list of measured and predicted phases of these elements, in the same method. Most of those were relaxed by a learned potential and then loosely by DFT, which in a few left the potential's cell as it was.", "In our tests the cohesive energies of 22 transition metals missed by 0.4 eV per atom on average, and a compound carries its elements' errors in proportion.", "The states at the Fermi level are averaged over about 0.1 eV.", "A label such as Co1 counts that element's sites, in the structure's order.", "The formation energy is relative to bcc V, ferromagnetic fcc Co (lower in r²SCAN than its usual form) and α-rhombohedral B.", "Our list of phases has no other structure of this formula, so none was compared.", "r²SCAN puts the magnetic metals Cr, Fe and Co too low in energy beside many of their compounds, so one that has been made can seem unstable, most of all where that element is among its competing phases. In our tests, the formation energies of CoSb, Co₂P, Zr₂Co, HfCo₂, FeGe, FeSi and Cr₃Si lay about 0.1 to 0.2 eV per atom above measured ones, but those of Pt's alloys with Cr or Fe (CrPt₃, FePt, FePt₃ and Fe₃Pt) lay about as far below.", "r²SCAN can give a metal moments that are too large, or that the real one lacks, and can choose the wrong order."], "values": {"formation_energy_eV_per_atom": -0.168, "energy_above_hull_meV_per_atom": 40, "cohesive_energy_eV_per_atom": 5.19, "band_gap_eV": 0.0, "states_at_fermi_level_per_eV_per_atom": 0.71, "unenhanced_sommerfeld_coefficient_mJ_per_K2_per_mol_of_atoms": 1.67, "density_g_per_cm3": 8.37, "volume_Å3_per_atom": 9.6, "magnetic_order": "ferrimagnetic", "kind_of_order_is_decided_in_this_method": true, "net_moment_μB_per_formula_unit": 24.97, "dimensions_of_bonding": 3, "is_polar": false, "nearest_neighbours_Å": {"Co–B": 2.06, "Co–Co": 2.31, "V–Co": 2.34}, "neighbours": {"V": "16 Co (4 at 2.34 and 12 at 2.84 Å)", "Co1": "12 Co at 2.51 Å", "Co2": "3 B at 2.06 Å, 1 V at 2.34 Å and 9 Co (3 at 2.48 and 6 at 2.55 Å)", "Co3": "2 B at 2.08 Å (153° apart), 10 Co (1 at 2.31, 5 at 2.51 and 4 at 2.55 Å) and 2 V at 2.84 Å", "B": "8 Co (4 at 2.06 and 4 at 2.08 Å) [BCo₈ square antiprism]"}, "lowest_mixture_of_other_formulas": [{"formula": "Co", "share_of_atoms": 0.638}, {"formula": "VCo2B4", "space_group": "Immm", "share_of_atoms": 0.302, "formation_energy_eV_per_atom": -0.513, "structure_is_from": "Alexandria"}, {"formula": "V3B4", "space_group": "P-4m2", "share_of_atoms": 0.06, "formation_energy_eV_per_atom": -0.882, "structure_is_from": "our own calculations"}], "energy_above_that_mixture_meV_per_atom": 40}, "structure": {"cell": {"a": 10.367}, "sites": [["V", "8c", 0.25, 0.25, 0.25], ["Co", "4a", 0, 0, 0], ["Co", "32f", 0.3803, 0.3803, 0.3803], ["Co", "48h", 0, 0.1712, 0.1712], ["B", "24e", 0.2753, 0, 0]], "relaxed_in": "r²SCAN", "before_relaxation": {"source": "a calculated one from the Materials Project", "space_group": "Fm-3m", "cell": {"a": 10.411}, "sites": [["V", "8c", 0.25, 0.25, 0.25], ["Co", "4a", 0, 0, 0], ["Co", "32f", 0.3803, 0.3803, 0.3803], ["Co", "48h", 0, 0.169, 0.169], ["B", "24e", 0.2748, 0, 0]]}}, "notes_on_the_results": {"notes": ["The relaxed crystal is itself among the listed phases, one from the Materials Project, and the Materials Project or the COD lists a sample in its space group."]}, "run_times": {"relaxation_and_ground_state": ["r²SCAN single point, 6 runs (29 atoms, spin-polarised): from 37 s (4×4×4 k-mesh) to 11 min (6×6×6 k-mesh, light settings) on 16 vCPUs (AMD EPYC), summing to 28 min.", "r²SCAN single point, 22 runs (spin-polarised, light settings): from 63 s to 8.4 min (both of those: 29 atoms, 6×6×6 k-mesh) on one H100 GPU, summing to 64 min.", "r²SCAN single point, 22 runs (29 atoms, 6×6×6 k-mesh, spin-polarised, light settings): 93 s to 97 min each on 4 vCPUs, summing to 8.9 h.", "r²SCAN single point, 22 runs (29 atoms, 6×6×6 k-mesh, spin-polarised, light settings): 2.1 to 10 min each on 32 vCPUs, summing to 1.7 h.", "r²SCAN relaxation (29 atoms, 5×5×5 k-mesh, spin-polarised, 6 steps): 37 s on 16 vCPUs (Intel Xeon).", "r²SCAN relaxation (58 atoms, 72 k-points, spin-polarised, 6 steps): 7 s on one H100 GPU.", "r²SCAN single point, 10 runs (29 atoms): from 23 s (6×6×6 k-mesh, light settings) to 6.4 min (6×6×6 k-mesh, spin-polarised, light settings) on 4 vCPUs, summing to 23 min.", "r²SCAN single point (58 atoms, 150 k-points, spin-polarised): 5 s on one H100 GPU.", "r²SCAN single point, with its SCF unconverged, 35 runs (29 atoms, 6×6×6 k-mesh, spin-polarised, light settings): 6.0 to 77 min each on 4 vCPUs, summing to 16 h.", "r²SCAN single point, with its SCF unconverged, 6 runs (29 atoms, 6×6×6 k-mesh, spin-polarised, light settings): 7.8 to 13 min each on 16 vCPUs (AMD EPYC), summing to 59 min.", "r²SCAN single point with band energies (29 atoms, 7×7×7 k-mesh, bands at 47 k-points, spin-polarised): 32 s on 16 vCPUs (AMD EPYC).", "Together these used 177 vCPU-hours and 64 min of an H100."]}}